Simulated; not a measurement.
{"step": "TiBr4* + AlCl2* → AlBrCl2* + TiBr3*", "face": "γ-TiAl(110)", "about": "Part of a network of reactions for the thermal atomic layer deposition of TiAl on itself. The slab was cut from the crystal at rev-vdW-DF2's lattice (a = 2.808, c = 4.064 Å), and is 8.4 Å thick, with its lowest 57% of atoms held and Al outermost. Its indices are those of the usual four-atom cell, whose a is √2 times that one. In rev-vdW-DF2 it had the lowest surface energy, by only 1 to 3%, of 8 endings of 5 low-index faces that aren't polar, each in its smallest cell, at chemical potentials midway between those of the film's equilibria with its two neighbouring solids. In rev-vdW-DF2's tests of this slab with Cl, CO and an adatom, a finer k-mesh than the energies' moved an energy of adsorption by up to 0.02 eV (1.3%), a wider cell (where the site was the same) by 0.02 eV (1.4%), and more held layers by 0.09 eV (6.0%), where the percentages are of those energies' mean size. The film is taken to be this form of the crystal, though it may grow in another, or be amorphous. The clean slab has no moment in rev-vdW-DF2, but r²SCAN+rVV10 has a magnetic state that is 5 meV an atom lower, which isn't used.", "method": "Plane-wave PAW DFT in our DFT code. rev-vdW-DF2 made the structures and vibrations, from starts that learned potentials proposed, and r²SCAN+rVV10, optB88-vdW and RPBE are single points on those structures. optB88-vdW is close kin to rev-vdW-DF2, so their agreement shows little, and RPBE has no dispersion, so it binds large fragments too weakly. A star marks what is adsorbed. Each fragment is alone in its cell on a clean face, where a film that grows is crowded and rough. Energies are electronic, with no zero-point energy unless they say so. The slab is Al48Ti36, with its lowest 48 atoms held, in a cell of 1.37 nm² by 25 Å, with a dipole correction. Its k-mesh is 2×2 shifted for structures and 3×3 for energies, which are extrapolated from a Gaussian smearing of 0.2 eV. Each energy had a search for lower electronic states. rev-vdW-DF2's also tested for a magnet, and the other methods have spin only where it found one. Wavenumbers are with the slab held still, so by the reduced mass the stretch of a bond to one of its atoms is too low, by up to about half where that atom is much the lighter. Reactants and products are each at their lowest found, and apart, from runs that aren't among those timed here. For a metal complex that any cycle doses, a whole silane, H2, O2, O3 and N2O, that is only among the forms in which it lands from the gas. Atoms count as bonded within 1.22 times the sum of their covalent radii plus 0.1 Å, and hollows of different stacking aren't told apart.", "search": "The learned potential PET-MAD began 18 scans and 40 guesses with the bonds half made, and refined the lowest, which it also tried at 24 other places. Another learned potential climbed from 32 copies of the lowest tops. DFT tried 2 of the lowest paths, and a lower one may exist. Moves between sites and conformers are taken to be faster than the step. One calculator jumped between all these structures, which is the likely cause of any warning on its trajectory's energy.", "known_errors": ["Against 15 barriers of small molecules on Ru, Rh, Ir and NiAl, derived from measurements (three are those of functionals that match molecular beams, one of them RPBE), the mean absolute error was 0.41 eV (46% of the mean size) in rev-vdW-DF2, 0.50 (55%) in r²SCAN+rVV10, 0.35 (39%) in optB88-vdW and 0.16 (18%) in RPBE. On average rev-vdW-DF2 put the 7 from the gas 0.56 eV (77%) too low, the 5 splittings on the surface 0.29 eV (31%) too low and the 3 recombinations 0.28 eV (22%) too high. In rev-vdW-DF2, 29 differences between them of over 0.2 eV (0.87 on average) were 58% off, and 86% had the right sign. So rev-vdW-DF2 missed our pass mark (0.2 eV and 25%, with differences under 50% off and 85% right in sign). RPBE met it. Trends between faces are barely tested. No measured case had a halogen, a precursor or a large ligand, or was on Mo or a silicide.", "In all 26 whole reactions that were checked against tabulated enthalpies (of metal halides, carbonyls and RuO₄), all four methods put the way from the gaseous precursor to the film too far uphill, by a mean 1.6 to 1.9 eV a molecule (47% to 57% of the mean size). Their spread doesn't show this error, and how it's shared among the steps is unknown.", "A random 162 steps were searched again on PET-MAD alone, about three times as hard and from another seed. In rev-vdW-DF2 its top was over 0.1 eV lower (about 14% of a typical barrier) in 24, and that much higher in 11. Only 10 of the lower ones were converged saddles that lead to the products, and those were at most 0.5 eV lower.", "As a test of the program alone, VASP made r²SCAN+rVV10 single points on the same structures for 1099 steps of smaller fragments without spin. Its barriers differed from our DFT code's by a mean 0.004 eV (0.6% of their mean size), and by at most 0.03."], "outcome": "The top is a saddle that was converged on DFT's forces, with a negative curvature along its mode. DFT relaxations from its two sides gave the structures before and after it. Those could stop at 0.05 eV/Å, so either may be a shelf and no true minimum.", "top_above_the_reactants_eV": {"rev-vdW-DF2": 0.34, "r²SCAN+rVV10": 0.36, "optB88-vdW": 0.35, "RPBE": 0.51, "range": "0.17 eV, 44% of their mean size (0.02 eV without RPBE)"}, "reaction_energy_eV": {"rev-vdW-DF2": 0.17, "r²SCAN+rVV10": 0.2, "optB88-vdW": 0.15, "RPBE": 0.05, "range": "0.15 eV, 105% of their mean size (0.05 eV without RPBE)", "signs": "agree"}, "rates": {"about": "By transition-state theory, at kT/h over the highest in free energy of the top and the two sides, with no tunnelling, diffusion or count of equivalent paths. Where two fragments meet, a constant is per site, and is to be multiplied by both coverages. The adsorbate's atoms vibrate harmonically on a rigid slab, with imaginary modes and those under 50 cm⁻¹ raised to that, which understates the entropy of what is loosely bound.", "°C": [200, 300, 400], "forward": {"rev-vdW-DF2_zero_point_change_to_the_top_eV": -0.01, "rev-vdW-DF2_prefactor_over_the_top_at_300_°C_per_s": "1.6e+12", "log10_rate_constant_per_s": {"rev-vdW-DF2": [8.6, 9.2, 9.7], "r²SCAN+rVV10": [8.4, 9.1, 9.5], "optB88-vdW": [8.6, 9.2, 9.7], "RPBE": [6.8, 7.8, 8.4], "range": [1.8, 1.4, 1.3], "range_without_RPBE": [0.2, 0.1, 0.2]}}, "backward": {"rev-vdW-DF2_zero_point_change_to_the_top_eV": -0.01, "rev-vdW-DF2_prefactor_over_the_top_at_300_°C_per_s": "1.0e+12", "log10_rate_constant_per_s": {"rev-vdW-DF2": [10.2, 10.5, 10.7], "r²SCAN+rVV10": [10.3, 10.6, 10.8], "optB88-vdW": [10.0, 10.4, 10.6], "RPBE": [7.1, 8.0, 8.6], "range": [3.2, 2.6, 2.2], "range_without_RPBE": [0.3, 0.2, 0.2]}}}, "in_rev-vdW-DF2": {"apart": {"TiBr4*": "Ti to 4 Al and 1 Ti; Br to 1 Al (×4)", "AlCl2*": "Al to 4 Al and 1 Ti; Cl to 1 Al (×2)", "AlBrCl2*": "Al to 4 Al and 1 Ti; Cl to 1 Al (×2)", "TiBr3*": "Ti to 4 Al and 1 Ti; Br to 1 Al (×3)"}, "along_the_path": {"before": {"eV_against_the_top_on_the_structures_mesh": -0.29, "parting_Ti1–Br4_Å": 2.59, "forming_Br4–Al6_Å": 3.17, "bonded": "Ti to 4 Al and 1 Ti; Br to 1 Al (×4); Al to 4 Al and 1 Ti; Cl to 1 Al"}, "top": {"eV_against_the_top_on_the_structures_mesh": 0.0, "parting_Ti1–Br4_Å": 3.09, "forming_Br4–Al6_Å": 2.61, "bonded": "Ti to 4 Al and 1 Ti; Br to 1 Al (×4); Al to 4 Al and 1 Ti; Cl to 1 Al (×2)"}, "after": {"eV_against_the_top_on_the_structures_mesh": -0.22, "parting_Ti1–Br4_Å": 5.58, "forming_Br4–Al6_Å": 2.44, "bonded": "Ti to 4 Al and 1 Ti; Br to 1 Al (×4); Al to 4 Al and 1 Ti; Cl to 1 Al (×2)"}}, "at_the_top": {"bonds_to_the_slab_Å": {"Ti1–Ti(s)": [2.75], "Ti1–Al(s)": [2.92, 2.93, 2.97, 2.98], "Br2–Al(s)": [2.64], "Br3–Al(s)": [2.56], "Br4–Al(s)": [2.66], "Br5–Al(s)": [2.49], "Al6–Ti(s)": [2.67], "Al6–Al(s)": [2.71, 2.85, 2.87, 3.13], "Cl7–Al(s)": [2.39], "Cl8–Al(s)": [2.75]}, "own_bonds_Å": {"Ti1–Br2": 2.52, "Ti1–Br3": 2.57, "Ti1–Br4": 3.09, "Ti1–Br5": 2.62, "Br4–Al6": 2.61, "Al6–Cl7": 2.36, "Al6–Cl8": 2.22}, "bader_charge_e": -2.25, "bader_charges_e": {"Ti1": 1.13, "Br2": -0.66, "Br3": -0.68, "Br4": -0.76, "Br5": -0.7, "Al6": 1.11, "Cl7": -0.86, "Cl8": -0.83}, "work_function_eV": {"clean": 4.29, "with_it": 4.84}, "d_band_centre_of_the_bonded_atoms_when_clean_eV": 1.13, "largest_move_of_a_slab_atom_Å": 0.19, "wavenumbers_cm-1": "36i 33 45 53 55 69 74 89 93 97 99 112 122 124 132 150 151 181 188 218 231 267 301 418", "structure_Å": "Ti1 0.00 0.00 1.59; Br2 -1.22 -1.98 2.56; Br3 1.55 1.83 2.51; Br4 2.54 -1.40 2.67; Br5 -1.94 1.46 2.58; Al6 3.89 -3.24 1.41; Cl7 2.36 -4.76 2.37; Cl8 5.65 -3.71 2.69; Ti(s) -0.02 -0.09 -1.15; Al(s) 2.05 -1.50 0.06; Al(s) -2.09 -1.52 0.11; Al(s) 2.11 1.32 0.07; Al(s) -2.16 1.29 0.10; Ti(s) 3.99 -2.95 -1.23; Al(s) 1.84 -4.39 0.06; Al(s) 6.16 -4.32 0.06; Al(s) 6.09 -1.55 -0.02"}}, "doubts": ["Some of these results are doubtful; see the notes after them."], "notes_on_the_results": {"doubts": ["TiBr3* has a moment, but r²SCAN+rVV10 would make the whole slab a magnet. So that method ran without spin, and its energy includes rev-vdW-DF2's change with spin, of -0.00 eV.", "TiBr3* has a moment in RPBE that differs from rev-vdW-DF2's by over 2 μB, so that energy may include the slab's own magnetism."]}, "run_times": ["a search for a fragment's poses with the learned potential PET-MAD (89 atoms): 1,091 s on 16 vCPUs (AMD EPYC).", "a search for a step's saddles with the learned potential PET-MAD (92 atoms): 1,754 s on 16 vCPUs (Intel Xeon).", "rev-vdW-DF2 search for a saddle and its ends in our DFT code, with the learned potential PET-MAD choosing the steps (92 atoms): 1,043 s on 16 vCPUs (AMD EPYC).", "rev-vdW-DF2 relaxation of a slab in our DFT code (84 atoms): 24 s on 16 vCPUs (AMD EPYC).", "rev-vdW-DF2 single point on a slab in our DFT code, with a search for lower electronic states, 3 runs (84 to 92 atoms): 22 to 546 s each on 16 vCPUs (AMD EPYC).", "r²SCAN+rVV10 single point on a slab in our DFT code, with a search for lower electronic states, 2 runs (84 to 92 atoms): 85 to 448 s each on 16 vCPUs (AMD EPYC, Intel Xeon).", "optB88-vdW single point on a slab in our DFT code, with a search for lower electronic states, 2 runs (84 to 92 atoms): 35 to 51 s each on 16 vCPUs (AMD EPYC).", "RPBE single point on a slab in our DFT code, with a search for lower electronic states, 2 runs (84 to 92 atoms): 26 to 32 s each on 16 vCPUs (AMD EPYC).", "searches for saddles and their ends with a learned potential, and not DFT (92 atoms): 41 s on one shared H100.", "rev-vdW-DF2 force constants of an adsorbate by finite differences in our DFT code, 2 runs (92 atoms): 288 to 350 s each on 16 vCPUs (AMD EPYC)."]}